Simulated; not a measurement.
{"formula": "BaCa3Ni", "space_group": "Pmn2_1", "property": "plasma frequency and Fermi velocity", "method": {"name": "r²SCAN+rVV10", "program": "The DFT code and BoltzTraP2 26.3.1", "known_error": "In our tests on 28 metals, its plasma frequencies missed the measured ones by 13% in the median and were mostly too high, most of all in the magnets Fe and FeSn, at 1.7 and 2.6 times the measured."}, "notes": ["BoltzTraP2 interpolated the bands from 672 irreducible k-points. The sums over the Fermi surface are at 300 K, without spin–orbit coupling. The plasma frequency is Drude's, unscreened. All electrons are taken to have one mean free path λ, which isn't calculated. Correlations that make electrons heavier are left out."], "values": {"plasma_frequency_eV": 1.69, "rms_fermi_velocity_1e5_m_per_s": 2.59, "resistivity_times_mean_free_path_1e-16_ohm_m2": 48.3, "lowest_plasma_frequency_eV": 1.45, "highest_plasma_frequency_eV": 1.81, "resistivity_times_mean_free_path_along_best_axis_1e-16_ohm_m2": 42.8, "resistivity_times_mean_free_path_along_worst_axis_1e-16_ohm_m2": 61.1}, "structure": {"cell": {"a": 8.114, "b": 7.021, "c": 6.677}, "sites": [["Ba", "2a", 0, 0.167, 0], ["Ca", "2a", 0, 0.8128, 0.4873], ["Ca", "4b", 0.2492, 0.3453, 0.4916], ["Ni", "2a", 0, 0.5062, 0.2436]], "relaxed_in": "r²SCAN+rVV10", "starting_structure": "a calculated one from the Alexandria database"}, "ground_state": {"method": "r²SCAN+rVV10", "program": "dft", "energy_above_hull_meV_per_atom": 54, "magnetic_order": "none"}, "notes_on_the_results": {"notes": ["The plasma frequency is 1.81 eV along a, 1.78 along c and 1.45 along b, with a root mean square of 1.69. On their own k-mesh, these sums have 0.62 states per eV and atom at the Fermi level.", "The resistivity times λ is 42.8 × 10⁻¹⁶ Ω m² along a, 44.7 along c and 61.1 along b, with a harmonic mean of 48.3."]}, "run_times": {"this_property": ["r²SCAN+rVV10 single point with band energies, 7 runs (10 atoms, 120 k-points): from 15 s (bands at 45 k-points) to 1.9 min (bands at 320 k-points) on 16 vCPUs, summing to 5.2 min.", "BoltzTraP2, band interpolation and Boltzmann transport, 4 runs (10 atoms): from 2 s (6 bands, 45 irreducible k-points) to 4 s (7 bands, 672 irreducible k-points) on 4 vCPUs (AMD EPYC), summing to 10 s.", "Together these used 83 vCPU-minutes."]}}